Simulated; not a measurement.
{"step": "CH3C(CH)OH* → CH3C(CH)O* + H*", "face": "MnP-type RhSi(011)", "about": "Part of a network of reactions for the thermal atomic layer deposition of RhSi on itself. The slab was cut from the crystal at rev-vdW-DF2's lattice (a = 5.570, b = 3.107, c = 6.393 Å), and is 7.0 Å thick, with its lowest 50% of atoms held and Si outermost. In rev-vdW-DF2 it had the lowest surface energy of 38 endings of 9 low-index faces that aren't polar, each in its smallest cell, at chemical potentials midway between those of the film's equilibria with its two neighbouring solids. In rev-vdW-DF2's tests of this slab with Cl, CO and an adatom, a finer k-mesh than the energies' moved an energy of adsorption by up to 0.02 eV (1.2%), and more held layers by 0.05 eV (3.8%), where the percentages are of those energies' mean size. The film is taken to be this form of the crystal, though it may grow in another, or be amorphous.", "method": "Plane-wave PAW DFT in our DFT code. rev-vdW-DF2 made the structures and vibrations, from starts that learned potentials proposed, and r²SCAN+rVV10, optB88-vdW and RPBE are single points on those structures. optB88-vdW is close kin to rev-vdW-DF2, so their agreement shows little, and RPBE has no dispersion, so it binds large fragments too weakly. A star marks what is adsorbed. Each fragment is alone in its cell on a clean face, where a film that grows is crowded and rough. Energies are electronic, with no zero-point energy unless they say so. The slab is Rh48Si48, with its lowest 48 atoms held, in a cell of 1.58 nm² by 25 Å, with a dipole correction. Its k-mesh is 2×2 shifted for structures and 2×2 shifted for energies, which are extrapolated from a Gaussian smearing of 0.2 eV. Each energy had a search for lower electronic states. rev-vdW-DF2's also tested for a magnet, and the other methods have spin only where it found one. Wavenumbers are with the slab held still, so by the reduced mass the stretch of a bond to one of its atoms is too low, by up to about half where that atom is much the lighter. Reactants and products are each at their lowest found, and apart, from runs that aren't among those timed here. Atoms count as bonded within 1.22 times the sum of their covalent radii plus 0.1 Å, and hollows of different stacking aren't told apart.", "search": "The learned potential PET-MAD began 18 scans and 40 guesses with the bonds half made, and refined the lowest, which it also tried at 24 other places. Another learned potential climbed from 32 copies of the lowest tops. DFT tried 3 of the lowest paths, and a lower one may exist. Moves between sites and conformers are taken to be faster than the step. One calculator jumped between all these structures, which is the likely cause of any warning on its trajectory's energy.", "known_errors": ["Against 15 barriers of small molecules on Ru, Rh, Ir and NiAl, derived from measurements (three are those of functionals that match molecular beams, one of them RPBE), the mean absolute error was 0.41 eV (46% of the mean size) in rev-vdW-DF2, 0.50 (55%) in r²SCAN+rVV10, 0.35 (39%) in optB88-vdW and 0.16 (18%) in RPBE. On average rev-vdW-DF2 put the 7 from the gas 0.56 eV (77%) too low, the 5 splittings on the surface 0.29 eV (31%) too low and the 3 recombinations 0.28 eV (22%) too high. In rev-vdW-DF2, 29 differences between them of over 0.2 eV (0.87 on average) were 58% off, and 86% had the right sign. So rev-vdW-DF2 missed our pass mark (0.2 eV and 25%, with differences under 50% off and 85% right in sign). RPBE met it. Trends between faces are barely tested. No measured case had a halogen, a precursor or a large ligand, or was on Mo or a silicide.", "A random 162 steps were searched again on PET-MAD alone, about three times as hard and from another seed. In rev-vdW-DF2 its top was over 0.1 eV lower (about 14% of a typical barrier) in 24, and that much higher in 11. Only 10 of the lower ones were converged saddles that lead to the products, and those were at most 0.5 eV lower.", "As a test of the program alone, VASP made r²SCAN+rVV10 single points on the same structures for 1099 steps of smaller fragments without spin. Its barriers differed from our DFT code's by a mean 0.004 eV (0.6% of their mean size), and by at most 0.03."], "outcome": "The top is a saddle that was converged on DFT's forces, with a negative curvature along its mode. DFT relaxations from its two sides gave the structures before and after it. Those could stop at 0.05 eV/Å, so either may be a shelf and no true minimum.", "top_above_the_reactants_eV": {"rev-vdW-DF2": 0.47, "r²SCAN+rVV10": 0.46, "optB88-vdW": 0.58, "RPBE": 0.87, "range": "0.41 eV, 69% of their mean size (0.12 eV without RPBE)"}, "reaction_energy_eV": {"rev-vdW-DF2": -0.85, "r²SCAN+rVV10": -0.97, "optB88-vdW": -0.84, "RPBE": -0.57, "range": "0.40 eV, 50% of their mean size (0.13 eV without RPBE)", "signs": "agree"}, "rates": {"about": "By transition-state theory, at kT/h over the highest in free energy of the top and the two sides, with no tunnelling, diffusion or count of equivalent paths. Where two fragments meet, a constant is per site, and is to be multiplied by both coverages. The adsorbate's atoms vibrate harmonically on a rigid slab, with imaginary modes and those under 50 cm⁻¹ raised to that, which understates the entropy of what is loosely bound.", "°C": [200, 300, 400], "forward": {"rev-vdW-DF2_zero_point_change_to_the_top_eV": -0.16, "rev-vdW-DF2_prefactor_over_the_top_at_300_°C_per_s": "1.1e+12", "log10_rate_constant_per_s": {"rev-vdW-DF2": [8.7, 9.3, 9.7], "r²SCAN+rVV10": [8.8, 9.4, 9.8], "optB88-vdW": [7.6, 8.4, 8.9], "RPBE": [4.5, 5.8, 6.8], "range": [4.3, 3.6, 3.0], "range_without_RPBE": [1.2, 1.0, 0.9]}}, "backward": {"rev-vdW-DF2_zero_point_change_to_the_top_eV": -0.07, "rev-vdW-DF2_prefactor_over_the_top_at_300_°C_per_s": "7.7e+12", "log10_rate_constant_per_s": {"rev-vdW-DF2": [-0.5, 1.9, 3.5], "r²SCAN+rVV10": [-1.7, 0.9, 2.7], "optB88-vdW": [-1.5, 1.0, 2.8], "RPBE": [-1.7, 0.9, 2.7], "range": [1.2, 1.0, 0.8], "range_without_RPBE": [1.2, 1.0, 0.8]}}}, "in_rev-vdW-DF2": {"apart": {"CH3C(CH)OH*": "C to 1 Si", "CH3C(CH)O*": "C to 1 Rh and 1 Si; O to 1 Si", "H*": "H to 1 Si"}, "along_the_path": {"before": {"eV_against_the_top_on_the_structures_mesh": -0.4, "parting_O8–H9_Å": 0.99, "bonded": "C to 1 Si"}, "top": {"eV_against_the_top_on_the_structures_mesh": 0.0, "parting_O8–H9_Å": 1.23, "bonded": "C to 1 Rh and 1 Si; O to 1 Si; H to 1 Rh"}, "after": {"eV_against_the_top_on_the_structures_mesh": -1.24, "parting_O8–H9_Å": 2.92, "bonded": "C to 1 Rh and 1 Si; O to 1 Si; H to 2 Rh"}}, "at_the_top": {"bonds_to_the_slab_Å": {"C1–Si(s)": [1.88], "C1–Rh(s)": [2.42], "O8–Si(s)": [1.94], "H9–Rh(s)": [1.93]}, "own_bonds_Å": {"C1–H2": 1.09, "C1–C3": 1.38, "C3–C4": 1.49, "C4–H5": 1.1, "C4–H6": 1.1, "C4–H7": 1.1, "C3–O8": 1.42, "O8–H9": 1.23}, "bader_charge_e": -0.97, "bader_charges_e": {"C1": -0.71, "H2": 0.05, "C3": 0.38, "C4": 0.04, "H5": 0.04, "H6": 0.03, "H7": 0.03, "O8": -1.17, "H9": 0.34}, "work_function_eV": {"clean": 4.84, "with_it": 4.53}, "d_band_centre_of_the_bonded_atoms_when_clean_eV": -2.06, "largest_move_of_a_slab_atom_Å": 0.19, "wavenumbers_cm-1": "1157i 59 134 166 207 235 305 311 494 512 660 800 833 982 1006 1058 1115 1195 1231 1357 1406 1413 1483 2929 2984 3036 3046", "structure_Å": "C1 0.00 0.00 1.54; H2 1.00 -0.27 1.89; C3 -1.02 -0.77 2.05; C4 -0.87 -1.92 2.99; H5 -1.46 -2.79 2.64; H6 0.18 -2.22 3.07; H7 -1.25 -1.65 3.98; O8 -2.38 -0.46 1.80; H9 -2.41 0.49 1.02; Rh(s) -0.36 -1.07 -0.61; Si(s) -0.16 1.29 0.18; Si(s) -2.65 -1.30 0.07; Rh(s) -2.35 0.94 -0.85"}}, "run_times": ["a search for a fragment's poses with the learned potential PET-MAD (105 atoms): 594 s on 16 vCPUs (AMD EPYC).", "a search for a step's saddles with the learned potential PET-MAD (105 atoms): 1,107 s on 16 vCPUs (AMD EPYC).", "rev-vdW-DF2 search for a saddle and its ends in our DFT code, with the learned potential PET-MAD choosing the steps, 2 runs (105 atoms): 833 to 1,242 s each on 16 vCPUs (AMD EPYC).", "rev-vdW-DF2 relaxation of a slab in our DFT code (96 atoms): 34 s on 16 vCPUs (AMD EPYC).", "rev-vdW-DF2 single point on a slab in our DFT code, with a search for lower electronic states, 3 runs (96 to 105 atoms): 30 to 255 s each on 16 vCPUs (AMD EPYC).", "r²SCAN+rVV10 single point on a slab in our DFT code, with a search for lower electronic states, 2 runs (96 to 105 atoms): 138 to 181 s each on 16 vCPUs (AMD EPYC).", "optB88-vdW single point on a slab in our DFT code, with a search for lower electronic states, 2 runs (96 to 105 atoms): 26 to 34 s each on 16 vCPUs (AMD EPYC).", "RPBE single point on a slab in our DFT code, with a search for lower electronic states, 2 runs (96 to 105 atoms): 19 to 25 s each on 16 vCPUs (AMD EPYC).", "searches for saddles and their ends with a learned potential, and not DFT (105 atoms): 25 s on one shared H100.", "rev-vdW-DF2 force constants of an adsorbate by finite differences in our DFT code, 2 runs (105 atoms): 643 to 1,899 s each on 16 vCPUs (AMD EPYC, Intel Xeon)."]}